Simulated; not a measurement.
{"formula": "Cu3MnS4", "space_group": "I-42m", "property": "magnetocrystalline anisotropy and orbital moments", "method": {"name": "r²SCAN with spin–orbit coupling, in the projected form, by second variation, summed by tetrahedra", "program": "dft", "known_error": "On 20 ferromagnetic metals in our tests, given their measured structures and orders, it had the measured easy direction for 16 and the anisotropy constant within a factor of two for 10, but another order can reverse its sign. r²SCAN has no unique form for spins that can tilt. On 60 random magnets with small cells, in the DFT code but with smearing, older PAW data and coarser k-meshes, the spin–orbit part in its multicollinear form, which we trust less, differed from the projected form's by a median of 21%, and had the other sign for 6. In the projected form, second variation came within 10% of self-consistent runs for 56 of the 58 of those that had both."}, "notes": ["The anisotropy is for 0 K, and includes the dipolar energy. We haven't tested the orbital moments against measurements.", "An element's sites are numbered as they come in the structure.", "The remaining notes are on the crystal's structure and ground state.", "Without a U, r²SCAN can turn an insulating sulfide or selenide with moments into a metal, as r²SCAN did GaV₄S₈ in our tests, though most such metals had no gap in HSE06 either.", "r²SCAN can give a metal moments that are too large, or that the real one lacks, and can choose the wrong order."], "caution": "Some of these results are doubtful; see the notes after them.", "values": {"anisotropy_constant_MJ_per_m3": 0.03, "anisotropy_energy_meV_per_magnetic_atom": 0.027, "easy_axis": "c", "direction_is_clear_of_the_k_point_error": false, "spin_magnetisation_T": 0.16, "orbital_moments_μB": {"spins along c": {"Cu1": 0.03, "Cu2": 0.029, "S": -0.003}, "spins along a": {"Cu1": 0.029, "Cu2": 0.029, "S": -0.003}}}, "structure": {"cell": {"a": 5.235, "c": 10.406}, "sites": [["Cu", "2a", 0, 0, 0], ["Cu", "4d", 0, 0.5, 0.25], ["Mn", "2b", 0, 0, 0.5], ["S", "8i", 0.2496, 0.2496, 0.3748]], "relaxed_in": "r²SCAN", "starting_structure": "a calculated one from the Alexandria database"}, "ground_state": {"method": "r²SCAN", "program": "dft", "energy_above_hull_meV_per_atom": 15, "magnetic_order": "ferrimagnetic"}, "notes_on_the_results": {"notes": ["Spin–orbit coupling is added to the collinear state by second variation. In r²SCAN the spin moments within atomic spheres are Cu1 −0.29, Cu2 −0.29, Mn 3.37, S −0.17 μB.", "The easy axis comes out as c. Spins at right angles to it, along a, cost 0.027 meV per magnetic atom more, so K = 0.030 MJ/m³, to within about 0.061 from the k-points and how they are summed. K is too near its error, so which direction is easier isn't settled.", "In meV per magnetic atom, the energy along a less that along c is made of +0.0226 from spin–orbit coupling in second variation with smearing, +0.0087 from removing the smearing and −0.0044 from the dipolar fields between the atoms (without a sample's shape). Half the change in each element's spin–orbit energy is Cu +0.0163, Mn +0.0109, S −0.0064. That splits what two elements cause together equally between them, and would add up to the first part if second order were exact.", "Orbital moments are means over a site's atoms, projected on orthogonalised (Löwdin) atomic orbitals, in second variation, and positive where parallel to the atom's spin.", "The anisotropy field 2|K|/M would be 0.46 T and the hardness 1.19, but no field, magnetic hardness or energy product is given as a value, since K's sign isn't settled.", "The dipolar part is summed over the spin density of the run without spin–orbit coupling. It leaves out each atom's field on itself, taking an atom to be all the points that lie nearest to it.", "In its projected form, r²SCAN sees the spin density only along the direction that is being tested, so a tilt of the spins away from that direction has no exchange field.", "The finest k-mesh has 6,615 points. The directions' energies are summed on it by tetrahedra, which have no smearing but converge more slowly with the k-mesh. The density, the spin and orbital moments and the elements' shares have a Gaussian smearing of 0.1 eV. The PAW data and the cutoff, of 528 eV, are the defaults of the DFT code.", "The remaining notes are on the crystal's structure and ground state.", "Learned potentials relaxed some other structures of this formula and put them higher, and DFT didn't calculate them, so one may still be lower."]}, "run_times": {"this_property": ["r²SCAN single point (8 atoms, 245 k-points, spin-polarised): 20 s on 4 vCPUs (Intel Xeon).", "NumPy and SciPy, dipolar sum over the spin density: 5 s on 4 vCPUs (Intel Xeon).", "r²SCAN single point with force-theorem magnetic anisotropy, continued from the converged state, 2 runs (8 atoms, 245 k-points, spin-polarised): 2.5 min (1,960-point k-mesh for the non-self-consistent bands) and 5.8 min (6,615-point k-mesh for the non-self-consistent bands) on 4 vCPUs (Intel Xeon).", "Together these used 35 vCPU-minutes."]}}